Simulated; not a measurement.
{"formula": "BaSrAgAu", "space_group": "Amm2", "property": "electric field gradients and quadrupole couplings", "method": {"name": "r²SCAN", "program": "dft", "known_error": "These runs use's own PAW data, which differ from the ground state's."}, "notes": ["The gradients are for atoms at rest. Vzz is the tensor's principal value of largest size. A coupling is the size of eQVzz/h, for the isotope's tabulated quadrupole moment Q (Stone, IAEA, INDC(NDS)-0833, 2021).", "Spin–orbit coupling is left out, which can move the gradients at and beside Au. In our tests it moved some heavy elements' by next to nothing, and Bi's in Bi₂Se₃ by over half."], "caution": "Some of these results are doubtful; see the notes after them.", "values": {"sites": {"Ba": {"Vzz_1e21_V_per_m2": -1.19, "asymmetry": 0.97, "isotope": "137Ba", "quadrupole_coupling_size_MHz": 6.79, "highest_NQR_line_MHz": 3.89}, "Sr": {"Vzz_1e21_V_per_m2": 2.64, "asymmetry": 0.0, "isotope": "87Sr", "quadrupole_coupling_size_MHz": 19.5, "highest_NQR_line_MHz": 3.25}, "Ag": {"Vzz_1e21_V_per_m2": 7.28, "asymmetry": 0.09}, "Au": {"Vzz_1e21_V_per_m2": -12.9, "asymmetry": 0.01, "Vzz_axis": "along a", "isotope": "197Au", "quadrupole_coupling_size_MHz": 171, "highest_NQR_line_MHz": 85.4}}}, "structure": {"cell": {"a": 4.831, "b": 4.491, "c": 12.062}, "sites": [["Ba", "2a", 0, 0, 0], ["Sr", "2b", 0.5, 0, 0.2767], ["Ag", "2b", 0.5, 0, 0.5752], ["Au", "2a", 0, 0, 0.7159]], "relaxed_in": "r²SCAN", "starting_structure": "a calculated one from the Alexandria database"}, "ground_state": {"method": "r²SCAN", "program": "dft", "energy_above_hull_meV_per_atom": 15, "magnetic_order": "none"}, "notes_on_the_results": {"notes": ["By Löwdin's projections in the DFT code, Au's d orbitals hold 9.72 electrons, and dxy + dx²−y² − (dxz + dyz)/2 − dz² is 0.00, with z along the axis of Vzz. These counts move charge from anions to cations, so they compare only between sites with like neighbours, and to about 0.03 electron. A positive imbalance makes Vzz more positive, but uneven p orbitals, which aren't counted, often outweigh it.", "The gradient at Au is less sure than the known error says. Those of linear gold(I) were 11 to 38% too small, and those of square-planar gold(III) up to 1.9 mm/s off, most of all where the measured one is near zero.", "At Ba, Sr and Ag, a coarser mesh of k-points may change the gradient by up to a quarter, or by 0.04 × 10²¹ V/m² where it is small.", "Where the asymmetry is near 1, Vzz's sign and axis say little."]}, "run_times": {"this_property": ["r²SCAN single point with electric field gradients (4 atoms, 7,800 k-points): 71 s on 16 vCPUs (Intel Xeon).", "r²SCAN single point with electric field gradients on a coarser k-mesh as a check (4 atoms, 3,240 k-points): 1.7 min on 4 vCPUs (Intel Xeon).", "r²SCAN single point (4 atoms, 1,600 k-points): 57 s on 4 vCPUs (AMD EPYC).", "Together these used 30 vCPU-minutes."]}}